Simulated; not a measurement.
{"formula": "C10H11FeN4O3S", "space_group": "P-1", "property": "magnetic ground state among collinear orders", "method": {"name": "r²SCAN+rVV10", "program": "dft", "known_error": "On insulators without a U in our tests, it told rightly whether a magnet has a net moment or is an antiferromagnet in 124 of 135, missed measured ordered moments by 0.4 μB on average, and gave an order to 9 of 22 that really have none. Its competing phases and elements may have used any of our builds. Put on one zero, their energies agreed within 0.13 meV per atom in nine of ten, but about one magnetic run in fifty ended in another state."}, "notes": ["The moments are spins alone, and a site's is that within a sphere whose radius is about 0.4 of its atom's shortest bond.", "A label such as O1 counts that element's sites, in the structure's order.", "Without a U, the gap in r²SCAN+rVV10 of a compound with moments on an open d shell can be several times too narrow."], "caution": "Some of these results are doubtful; see the notes after them.", "structure": {"cell": {"a": 8.527, "b": 8.871, "c": 8.923, "alpha": 73.02, "beta": 73.62, "gamma": 86.79}, "sites": [["Fe", "2i", 0.1341, 0.1582, 0.2914], ["C", "2i", 0.0167, 0.774, 0.1478], ["C", "2i", 0.0558, 0.6753, 0.0481], ["C", "2i", 0.0963, 0.1041, 0.6655], ["C", "2i", 0.1177, 0.9028, 0.1271], ["C", "2i", 0.2012, 0.7086, 0.9238], ["C", "2i", 0.2629, 0.936, 0.0012], ["C", "2i", 0.3023, 0.8375, 0.9008], ["C", "2i", 0.3715, 0.5079, 0.3065], ["C", "2i", 0.4352, 0.7639, 0.3545], ["C", "2i", 0.4927, 0.6094, 0.3273], ["O", "2i", 0.0632, 0.6062, 0.6052], ["O", "2i", 0.3736, 0.3426, 0.024], ["O", "2i", 0.3676, 0.4336, 0.6749], ["N", "2i", -0.0004, 0.7138, 0.6453], ["N", "2i", 0.0447, 0.9765, 0.2464], ["N", "2i", 0.1154, 0.2264, 0.7213], ["N", "2i", 0.2878, 0.2441, 0.1276], ["H", "2i", 0.0257, 0.4223, 0.9319], ["H", "2i", 0.2166, 0.3015, 0.6814], ["H", "2i", 0.238, 0.6345, 0.8429], ["H", "2i", 0.2541, 0.5051, 0.3971], ["H", "2i", 0.3423, 0.035, 0.9821], ["H", "2i", 0.36, 0.7393, 0.4812], ["H", "2i", 0.3507, 0.561, 0.1867], ["H", "2i", 0.4141, 0.8612, 0.8013], ["H", "2i", 0.3559, 0.8197, 0.2783], ["H", "2i", 0.416, 0.3892, 0.3145], ["H", "2i", 0.4636, 0.1574, 0.6625], ["S", "2i", 0.2411, 0.0598, 0.5063]], "relaxed_in": "r²SCAN+rVV10", "starting_structure": "a measured one from the Crystallography Open Database"}, "values": {"magnetic_order": "antiferromagnetic", "kind_of_order_is_decided_in_this_method": true, "net_moment_μB_per_formula_unit": 0.0, "site_moments_μB": {"Fe": [1.87, -1.87], "O1": [0.17, -0.17], "O2": [0.19, -0.19], "N1": [0.15, -0.15], "N4": [0.16, -0.16], "S": [0.03, -0.03]}, "list_of_orders": [{"order": "the ground state's order (spins opposed in all of the Fe–Fe pairs at 4.11 Å, all at 7.48 Å and all at 7.88 Å)", "energy_meV_per_magnetic_atom": -4.6}, {"order": "spins opposed in all of the Fe–Fe pairs at 4.11 Å, all at 7.48 Å and none at 7.88 Å", "energy_meV_per_magnetic_atom": -4.5}, {"order": "spins opposed in all of the Fe–Fe pairs at 4.11 Å, half at 7.48 Å and none at 7.88 Å", "energy_meV_per_magnetic_atom": -4.4}, {"order": "spins opposed in all of the Fe–Fe pairs at 4.11 Å, half at 7.48 Å and all at 7.88 Å", "energy_meV_per_magnetic_atom": -4.4}, {"order": "parallel spins", "energy_meV_per_magnetic_atom": 0}]}, "ground_state": {"method": "r²SCAN+rVV10", "program": "dft", "energy_above_hull_meV_per_atom": 310}, "notes_on_the_results": {"notes": ["By their coarse meshes of k-points, the list's energies can be several meV off.", "Its volume ends 7% smaller than in the measured structure from which it began. The calculation leaves out thermal and zero-point expansion.", "Spins are opposed in all of the Fe–Fe pairs at 4.10 Å. The spins form alternating (001) layers, 3.4 to 4.8 Å apart.", "This is the lowest state found from 17 collinear starts. The list's distances and energies, per Fe, are from rougher runs with fewer k-points, on the structure relaxed from parallel spins. With the two compared states relaxed and with the full k-points, this state lies 4.9 meV per Fe below parallel spins. The list leaves out further states, from −4.3 up."]}}